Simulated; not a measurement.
{"formula": "Sc6Mg2ON", "space_group": "Fm-3m", "property": "optical response and colour of a metal", "method": {"name": "r²SCAN", "program": "dft", "known_error": "In our tests on 21 metals, its reflectance near 633 nm missed the measured one by 4 percentage points in the median, but by 19 to 28 in copper, TiN and AuAl₂, and in an earlier test by 38 in VN."}, "notes": ["The spectrum is that of independent particles, without local fields or spin–orbit coupling. The free electrons' damping isn't calculated, but taken as 0.1 eV. The transitions between bands are smeared by 0.1 eV, and their lifetimes, which would smooth peaks and dips, are left out.", "A reflectance is a flat surface's at normal incidence, and the colour is that of its mirror reflection in daylight. They and ε are means over polarisations. The film is free-standing and has that mean ε, and the sunlight is AM1.5G. The sphere is far smaller than the wavelength, and a value for a range is a mean over photon energy. The dip is the lowest clear local minimum from 390 to 750 nm, and its place is only rough.", "The lowest plasmon is taken as the first energy at which ε₁ rises through zero with an ε₂ under 2, or under 5 if that zero is sharp. The strongest peak of energy loss can lie far higher. Over 8 eV ε₁ often grazes zero, so the plasmon can be many eV wide, and another zero could have counted. Its energy hasn't been tested against measurement."], "structure": {"cell": {"a": 8.994}, "sites": [["Sc", "24e", 0.2523, 0, 0], ["Mg", "8c", 0.25, 0.25, 0.25], ["O", "4a", 0, 0, 0], ["N", "4b", 0.5, 0.5, 0.5]], "relaxed_in": "r²SCAN", "starting_structure": "a calculated one from the Alexandria database"}, "values": {"unscreened_plasma_energy_of_free_electrons_eV": 2.17, "lowest_plasmon_eV": 12.86, "interband_onset_eV": null, "reflectance_percent": {"450 nm": 39, "550 nm": 49, "633 nm": 46, "650 nm": 45}, "permittivity_at_633_nm": {"ε1": 6.3, "ε2": 17}, "dip_in_reflectance": {"wavelength_nm": 460, "reflectance_percent": 38}, "interband_ε2": {"0.5 eV": 24, "0.75 eV": 23, "1 eV": 19, "1.25 eV": 22, "1.5 eV": 20, "2 eV": 18, "3 eV": 15, "5 eV": 6.5}, "colour_CIELAB": {"L*": 75, "a*": -2, "b*": 8, "C*": 9}, "sunlight_absorbed_by_an_opaque_piece_percent": 52, "daylight_through_a_10_nm_film_percent": 29, "absorption_of_a_small_sphere_in_water_um2_per_um3": {"400 to 700 nm": 17, "700 to 1350 nm": 5.9}, "mean_interband_ε2_from_800_to_2500_nm": 22}, "ground_state": {"method": "r²SCAN", "program": "dft", "energy_above_hull_meV_per_atom": 0, "magnetic_order": "none"}, "notes_on_the_results": {"notes": ["The mean ε₁ first rises through zero at 0.31 eV, but with an ε₂ of 24 that is too damped to count as a plasmon. The lowest zero that is sharp, or has little loss, is the plasmon at 12.86 eV.", "Up to 8 eV, the mean ε₂ of the transitions between bands has 5 peaks, of which the lowest in energy and the most prominent are 25 at 0.6 eV, 26 at 1.4 eV, 19 at 2.0 eV and 15 at 3.0 eV. It is already over 1 at 0.3 eV, the lowest energy that is looked at, so no onset is given. A clear window, in which it stays under 1 just above the plasmon, is looked for only where the plasmon lies under 5 eV.", "Between 0.5 and 5 eV, a small sphere of it in water absorbs with its most prominent peak at 3.60 eV, where its cross-section for each volume is 65 μm² per μm³ and ε is −1.8 + 5.4i. The sphere's plasmon needs ε₁ near −3.5 and a small ε₂."]}, "run_times": {"this_property": ["r²SCAN single point with independent-particle optics (10 atoms, 7×7×7 k-mesh, 134 bands, k·p interpolation between the k-points): 46 s on 4 vCPUs (AMD EPYC)."]}}